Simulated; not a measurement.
{"formula": "Pd4Pt2Au3", "space_group": "C2/m", "property": "Bader charges", "method": {"name": "r²SCAN, with Bader's analysis of the density", "program": "our DFT code", "known_error": "In our tests on over 100 crystals, our DFT code's and VASP's mean charges of an element differed by 0.01 e in the median, and by about 0.3 e at most, in perchlorates, where our DFT code's match a calculation with all the electrons."}, "notes": ["A Bader charge is not an oxidation state: in a salt it's usually smaller, and in an alloy it also counts how the atoms share the space.", "Our own script averages the atoms' charges, and gives any maximum of the density on a bond between two like atoms of a non-metal or metalloid to those atoms.", "Electrons between the atoms, as in an electride, count as an atom's unless the density has a maximum there.", "The values leave out spin–orbit coupling."], "values": {"mean_charges_e": {"Pd": 0.09, "Pt": -0.1, "Au": -0.06}, "mean_basin_volumes_Å3": {"Pd": 14.8, "Pt": 16.7, "Au": 16.7}}, "structure": {"cell": {"a": 11.986, "b": 3.985, "c": 6.28, "beta": 108.35}, "sites": [["Pd", "4i", 0.2237, 0, 0.3333], ["Pd", "4i", 0.4448, 0, 0.6691], ["Pt", "4i", 0.3311, 0, 0.9962], ["Au", "2a", 0, 0, 0], ["Au", "4i", 0.1121, 0, 0.6626]], "relaxed_in": "r²SCAN", "starting_structure": "a calculated one from the Alexandria database"}, "ground_state": {"method": "r²SCAN", "program": "our DFT code", "energy_above_hull_meV_per_atom": 55, "magnetic_order": "none"}, "run_times": {"this_property": ["Our DFT code, r²SCAN single point with Bader charges (9 atoms, 720 k-points): 18 s on 16 vCPUs (AMD EPYC)."]}}